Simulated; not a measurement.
{"formula": "Mg6Ga10Al", "space_group": "P-31m", "property": "orbital make-up of the electronic states", "method": {"name": "r²SCAN, with Löwdin's projections of the states", "program": "our DFT code", "known_error": "In our tests on 61 crystals, our DFT code and VASP agreed within 0.05 eV on a centre and 1 point on a share nine times in ten, but another choice of orbitals often changes a share by 10 to 60% of itself, and typically moves a centre by 0.1 eV, or by 0.3 for an early metal's d and 0.7 for a metal's p."}, "notes": ["Our DFT code projects the states on free atoms' orbitals, made orthogonal by Löwdin's method, and our own script averages over energy, so counts and shares are approximate.", "A shell's centre is the mean energy of the middle 80% of its filled states, over all its element's atoms, and its marks are the means around their 10% and 90% points. Its count includes its share of the bonds, so a formally empty shell has one too.", "Energies are from the Fermi level, and states are counted down to −17 eV. A shell may have gaps between its marks, so its centre is a mean and needn't be a level. Weight in a distant band can pull a mark far out, and the centre too.", "Densities of states are of both spins, and are converged to about 5%, except beside narrow peaks and in dips. Those at the Fermi level are averaged over about 0.1 eV, so beside a steep edge they take in its tail.", "The rest of the states lies in shells that aren't named, such as most elements' outer s, or in no orbital, as between the atoms. Most metals' empty p shells aren't projected on, so their neighbours' counts and shares take in part of that weight."], "values": {"filled_shells": {"Ga 4s": {"electrons_per_atom": 1.4, "centre_eV": -5.73, "lower_mark_eV": -9.3, "upper_mark_eV": -1.3}, "Ga 4p": {"electrons_per_atom": 2.4, "centre_eV": -3.41, "lower_mark_eV": -7.9, "upper_mark_eV": -0.6}, "Al 3p": {"electrons_per_atom": 2.3, "centre_eV": -3.8, "lower_mark_eV": -8.1, "upper_mark_eV": -0.8}}, "states_at_the_fermi_level_per_eV_per_atom": 0.37, "mean_states_per_eV_per_atom_in_ranges_from_the_fermi_level": {"−1.5 to 0 eV": 0.35, "−0.3 to 0 eV": 0.36, "0 to 0.3 eV": 0.38, "0 to 1.5 eV": 0.37}, "shares_at_the_fermi_level_percent": {"Ga 4p": 64, "Ga 4s": 17, "Al 3p": 4, "the rest": 15}, "states_at_the_fermi_level_per_eV_per_atom_of_its_element": {"Ga 4s": 0.11, "Ga 4p": 0.4, "Al 3p": 0.28}}, "structure": {"cell": {"a": 8.166, "c": 5.533}, "sites": [["Mg", "6k", 0.3625, 0, 0.1767], ["Ga", "2c", "1/3", "2/3", 0], ["Ga", "2d", "1/3", "2/3", 0.5], ["Ga", "6k", 0.2708, 0, 0.6632], ["Al", "1a", 0, 0, 0]], "relaxed_in": "r²SCAN", "starting_structure": "a calculated one from the Alexandria database"}, "ground_state": {"method": "r²SCAN", "program": "our DFT code", "energy_above_hull_meV_per_atom": 146, "magnetic_order": "none"}, "notes_on_the_results": {"notes": ["Within 1.5 eV of the Fermi level the density of states, per eV and atom and averaged over about 0.1 eV, is highest (0.42) at +1.10 eV. Within 1.5 eV of the Fermi level it is lowest (0.32) at −1.00 eV."]}, "run_times": {"this_property": ["Our DFT code, r²SCAN single point with density of states (17 atoms, 175 k-points, 1,200-point k-mesh for the density of states): 31 s on 16 vCPUs (Intel Xeon)."]}}